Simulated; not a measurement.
{"formula": "SrCuSF", "space_group": "P4/nmm", "property": "point defect", "of": {"defect": "Cl on S's site"}, "method": {"name": "HSE06 supercell at one k-point, with the atoms held where r²SCAN left them after a search in PBEsol, and corrected for its size", "program": "VASP 6.6.1, with our DFT code for the band gap and the permittivities, and pydefect 0.10.1 for the correction", "known_error": "Twenty donors' levels were 0.13 eV from measured ones on average, but the eight deeper than 0.1 eV were 0.3 off and the worst 1.2."}, "notes": ["Charges from +1 to −1 were calculated, in a supercell of 64 atoms whose images lie 11.1 Å apart. There, at one mean-value k-point, away from Γ, VASP relaxed ten defect structures with PBEsol, and then, with r²SCAN, the best at each charge that the defect held. A relaxation stops, often at its first step in the second functional, once it is predicted to gain under 4 meV more in the first or 8 meV in the second, and that gain is counted. One that runs out of steps may have up to 50 meV left. The size correction (after Kumagai and Oba) uses a static permittivity of 10.9 to 13.3 by axis.", "Only the nearest neighbours are listed, so longer bonds may be left out.", "The remaining notes are on the crystal's structure and ground state.", "r²SCAN puts Cu's and Ag's filled d levels too high, so such a compound's gap is typically 0.6 to 1.1 eV too narrow, and can close."], "caution": "Some of these results are doubtful; see the notes after them.", "structure": {"origin_choice": 2, "cell": {"a": 3.935, "c": 8.664}, "sites": [["Sr", "2c", 0.25, 0.25, 0.3308], ["Cu", "2a", 0.75, 0.25, 0], ["S", "2c", 0.25, 0.25, 0.8396], ["F", "2b", 0.75, 0.25, 0.5]], "relaxed_in": "r²SCAN", "starting_structure": "a calculated one from the Materials Project"}, "values": {"host_band_gap_eV": 2.87, "stable_charges": [1, -1], "transition_levels": [{"charges": "+1/-1", "above_valence_band_eV": 2.22, "below_conduction_band_eV": 0.65}]}, "ground_state": {"method": "r²SCAN", "program": "our DFT code", "energy_above_hull_meV_per_atom": 0, "magnetic_order": "none"}, "notes_on_the_results": {"notes": ["VASP then ran HSE06 on three of the defect's structures and on the perfect cell, with the atoms held. Those are the states that were stable in r²SCAN or might become so, and the hybrid hasn't tested any other charge. The valence-band top is the perfect cell's highest level, moved by r²SCAN's step from its k-point to the true top, and the gap of 2.9 eV is HSE06's by our DFT code.", "As the Fermi level rises through the gap, the defect's charge goes from +1 to −1. (+1/−1) lies 2.22 eV above the valence-band top and 0.65 eV below the conduction-band bottom. It takes more than one electron at once (negative U), and there the charge 0 lies 0.26 eV higher.", "Counting from the valence-band top, the study from r²SCAN's energies, in the same gap, has (+1/−1) at 2.23 eV.", "At a charge of +1, it has 4 Cu at 2.96 Å, 4 Sr at 3.10 Å and 4 F at 3.35 Å, where S had 4 Cu at 2.41 Å, 4 Sr at 3.15 Å and 4 F at 3.54 Å. At a charge of −1, it has 5 Sr at 2.83 to 3.25 Å, 4 F at 2.84 Å and 4 Cu at 3.13 to 3.19 Å, where S had 4 Cu at 2.41 Å and 4 Sr at 3.15 Å, and lies 1.1 Å off the site.", "HSE06 often makes so wide a gap too narrow, by a few tenths of an eV or, in the widest, by over 2 eV, so levels may lie further from one edge or both than is given, and one just inside the true gap may be missed."]}, "run_times": {"this_property": ["Our DFT code, r²SCAN single point (8 atoms, 64 k-points): 7 s on 4 vCPUs (AMD EPYC).", "Our DFT code, HSE06 single point (8 atoms, 64 k-points): 14 s on 16 vCPUs (AMD EPYC).", "Our DFT code, r²SCAN single point with band energies (8 atoms, 128 k-points, bands at 4 k-points): 9 s on 4 vCPUs (AMD EPYC).", "Our DFT code, r²SCAN DFPT Γ-point phonons, permittivity and Born charges with their ground state (8 atoms, 100 k-points, further k-points of its own for the field's response): 30 s on 16 vCPUs (AMD EPYC).", "pydefect, finite-size charge corrections, 11 runs: 2 to 3 s each on 4 vCPUs, summing to 24 s.", "Its runs, timed or not, include those on the perfect crystal, and the semilocal search for the defect's structures."]}}